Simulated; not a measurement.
{"formula": "Ba3Zr2Se7", "space_group": "I4/mmm", "property": "refractive index and optical absorption", "method": {"name": "r²SCAN+rVV10 by independent particles, moved to HSE06's gap, without excitons, local fields, phonons or spin–orbit coupling", "program": "dft", "known_error": "In our tests on 54 crystals with direct gaps over 1.2 eV, it missed the refractive index measured below the gap by 3% on average, while Abbe numbers were about a quarter too high, and absorption near the edge was often only half the measured."}, "caution": "Some of these results are doubtful; see the notes after them.", "structure": {"cell": {"a": 5.209, "c": 26.641}, "sites": [["Ba", "2a", 0, 0, 0], ["Ba", "4e", 0, 0, 0.18], ["Zr", "4e", 0, 0, 0.3987], ["Se", "2b", 0, 0, 0.5], ["Se", "4e", 0, 0, 0.3], ["Se", "8g", 0, 0.5, 0.096]], "relaxed_in": "r²SCAN+rVV10", "starting_structure": "a calculated one from the Alexandria database"}, "values": {"refractive_index_at_long_wavelengths": 2.89, "electronic_permittivity": 8.33, "refractive_index_at_589_nm": 3.5, "refractive_index_at_589_nm_by_polarisation": {"across c": 3.46, "along c": 3.59}, "birefringence_at_long_wavelengths": 0.054, "birefringence_at_589_nm": 0.127, "abbe_number": null, "onset_of_direct_absorption_at_1_per_μm_eV": 1.15, "onset_above_band_gap_eV": 0.42, "onset_of_direct_absorption_at_10_per_μm_eV": 2.05, "direct_absorption_at_589_nm_per_μm": 11, "efficiency_of_an_ideal_solar_cell_0.5_μm_thick_by_direct_absorption_percent": 15.1}, "ground_state": {"method": "r²SCAN+rVV10", "program": "dft", "energy_above_hull_meV_per_atom": 55, "magnetic_order": "none"}, "notes_on_the_results": {"notes": ["Every transition is moved up by 0.35 eV, which makes the least direct gap 1.10 eV, as in HSE06. The band gap in HSE06 is 0.74 eV, and without phonons nothing is absorbed between the two.", "The transition across r²SCAN+rVV10's least direct gap, at Γ, is weak: its Kane energy 2|p|²/m is 0.68 eV, as a mean over polarisations (1.0 across c and 0.00 along c). That is summed over the 3 transitions within about 0.03 eV of the lowest. The first transition at that point whose mean Kane energy is 1 eV or more lies 0.61 eV higher.", "Some polarisation reaches 1 per μm at 1.13 eV, and at 1.83 eV all of them do, a spread of 0.69 eV. By axis, it is first reached at 1.13 eV across c and 1.83 eV along c. In between, the strongest absorption falls back to 1.3 per μm, at 1.66 eV.", "Up to 8 eV, the mean ε₂, smoothed, has peaks of 0.58 at 1.3 eV, 10 at 3.0 eV and 7.5 at 5.8 eV.", "Light of 589 nm lies above the direct gap, so the index there is the real part of a complex one, which we haven't tested and which can change fast with the wavelength. The mean index rises by 0.1601 from 656 to 486 nm, for an Abbe number of 15.6, which doesn't count, since the crystal absorbs at or near those wavelengths.", "Sunlight (AM1.5G) offers 58.4 mA/cm² above the band gap of 0.74 eV, of which a film 500 nm thick on a mirror, with no reflection at its front, absorbs 36.7 by direct transitions. With only the radiative loss of a perfect absorber with that gap, a film's efficiency would be 15.1%. With so indirect a gap a real film also absorbs with a phonon's help, as silicon does, and could be far more efficient.", "The onsets share the error of HSE06's gap. In our tests on 27 semiconductors to which it gave under 1 eV, HSE06 missed the measured gap by 0.2 eV on average.", "The remaining notes are on the crystal's structure and ground state.", "In r²SCAN+rVV10, a gap as narrow as this crystal's is often half the real one, or less."]}, "run_times": {"this_property": ["HSE06 single point with band energies (12 atoms, 49 k-points, bands at 4 k-points): 39 s on 16 vCPUs (AMD EPYC).", "r²SCAN+rVV10 single point with independent-particle optics, 2 runs (12 atoms, 100 k-points): 37 s (1 k-point for the optics, 45 empty bands) and 12 min (89 empty bands) on 4 vCPUs (AMD EPYC).", "Together these used 59 vCPU-minutes."]}}